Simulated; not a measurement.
{"formula": "Tl4Tb3YS8", "space_group": "R-3m", "property": "relaxed structure and formation energy", "method": {"name": "r²SCAN+rVV10", "program": "our DFT code"}, "notes": ["A learned potential took the relaxation's first steps, and DFT finished it. No distortion of lower symmetry was looked for, except any that an order of spins or orbitals brings, so the crystal may be unstable against one.", "The values with spin–orbit coupling rest on a further run, with no atom moved. All the others leave it out. In our tests on six compounds, our DFT code and VASP differed by 0.01 eV per atom on average in the coupling's effect on the formation energy.", "The hull is built from a list of measured and predicted phases of these elements, in the same method. Most of those were relaxed by a learned potential and then loosely by DFT, which in a few left the potential's cell as it was.", "A label such as Tl1 counts that element's sites, in the structure's order.", "Our list of phases has no other structure of this formula, so none was compared.", "Tb is calculated as trivalent, with its 4f electrons held in the core, so their moment and levels are left out. Its PAW file is pslibrary's, regenerated with an added f projector that was set by agreement with VASP.", "Holding 4f in the core leaves false steps in formation energy from one lanthanide to the next. The energy above the hull mostly cancels these steps. A frozen 4f shell overstates the lanthanides' contraction. In our r²SCAN tests against measured cells, insulators' volumes were typically 2% too large with Pr or Nd and 1 to 2% too small with Dy to Tm, against 0.5% too large with Y, La or Lu.", "The gap in r²SCAN+rVV10 is typically 20 to 30% too narrow, by our tests.", "With spin–orbit coupling a gap in r²SCAN+rVV10 is usually too narrow, so it needn't be nearer the real one than the gap without.", "Its values with spin–orbit coupling are our DFT code's without it, plus the changes that VASP finds in r²SCAN, since our DFT code can't add it with our PAW files that hold 4f electrons in the core."], "caution": "Some of these results are doubtful; see the notes after them.", "values": {"formation_energy_eV_per_atom": -1.735, "energy_above_hull_meV_per_atom": 0, "band_gap_eV": 1.76, "density_g_per_cm3": 6.58, "volume_Å3_per_atom": 25.86, "magnetic_order_without_4f_moments": "none", "formation_energy_with_spin_orbit_eV_per_atom": -1.7, "band_gap_with_spin_orbit_eV": 1.64, "dimensions_of_bonding": 3, "is_polar": false, "nearest_neighbours_Å": {"Tb–S": 2.75, "Y–S": 2.75, "Tl–S": 3.21}, "neighbours": {"Tl1": "6 S at 3.22 Å [TlS₆ octahedron, angles 77 to 103°]", "Tl2": "6 S at 3.21 Å [TlS₆ octahedron, angles 77 to 103°]", "Tb": "6 S (2 at 2.75 and 4 at 2.76 Å) [TbS₆ octahedron, angles 87 to 93°]", "Y": "6 S at 2.75 Å [YS₆ octahedron, angles 87 to 93°]", "S1": "3 Tb at 2.75 Å and 3 Tl at 3.21 Å", "S2": "1 Y at 2.75 Å, 2 Tb at 2.76 Å and 3 Tl (2 at 3.21 and 1 at 3.22 Å)"}, "lowest_mixture_of_other_formulas": [{"formula": "TlTbS2", "space_group": "R-3m", "share_of_atoms": 0.75, "formation_energy_eV_per_atom": -1.734, "structure_is_from": "the Materials Project"}, {"formula": "TlYS2", "space_group": "R-3m", "share_of_atoms": 0.25, "formation_energy_eV_per_atom": -1.736, "structure_is_from": "the Materials Project"}], "energy_above_that_mixture_meV_per_atom": 0}, "structure": {"cell": {"a": 8.006, "c": 22.367}, "sites": [["Tl", "3a", 0, 0, 0], ["Tl", "9e", 0.5, 0, 0], ["Tb", "9d", 0.5, 0, 0.5], ["Y", "3b", 0, 0, 0.5], ["S", "6c", 0, 0, 0.2337], ["S", "18h", 0.1663, 0.8337, 0.5669]], "relaxed_in": "r²SCAN+rVV10", "before_relaxation": {"source": "a calculated one from the Alexandria database", "space_group": "R-3m", "cell": {"a": 8.095, "c": 22.552}, "sites": [["Tl", "3a", 0, 0, 0], ["Tl", "9e", 0.5, 0, 0], ["Tb", "9d", 0.5, 0, 0.5], ["Y", "3b", 0, 0, 0.5], ["S", "6c", 0, 0, 0.2329], ["S", "18h", 0.1664, 0.8336, 0.5662]]}}, "notes_on_the_results": {"notes": ["Through its 6 S, Tl1 shares edges with 6 Tl and 6 Tb, and corners with 6 Y. Through its 6 S, Tl2 shares edges with 6 Tl, 4 Tb and 2 Y, and corners with 6 Tb. Through its 6 S, Tb shares edges with 6 Tl, 4 Tb and 2 Y, and corners with 6 Tl. Through its 6 S, Y shares edges with 6 Tl and 6 Tb, and corners with 6 Tl.", "The formation energy is relative to hcp Tl, hcp Tb (taken without spin, though weak 5d moments would lower that metal by about 20 meV per atom in r²SCAN with 4f frozen), hcp Y (ferromagnetic in r²SCAN+rVV10, unlike the real metal; the moments lower that metal by about 40 meV per Y atom) and orthorhombic S₈.", "No moments survive from a start with parallel spins.", "Whether the band gap is direct is left open, since the calculated cell is nearly 4 copies of a smaller one, whose bands it folds together.", "In VASP's r²SCAN, the gap with spin–orbit coupling is 1.69 eV, against 1.82 eV without it. Its band edges weren't searched for again with spin–orbit coupling, so its gap with that may be too wide."], "on_the_method": {"known_error": "On compounds with a large volume per atom in our tests, it missed measured formation enthalpies by 0.06 eV per atom and volumes by 1.7% on average. Its competing phases and elements may have used any of our builds. Put on one zero, their energies agreed within 0.13 meV per atom in nine of ten, but about one magnetic run in fifty ended in another state."}}, "run_times": {"relaxation_and_ground_state": ["The learned potential PET-OMat, first guess at the structure, which DFT may not use (16 atoms): 12 s on 4 vCPUs (AMD EPYC).", "Our DFT code, r²SCAN+rVV10 single point (16 atoms, 25 k-points, spin-polarised): 30 s on 4 vCPUs (Intel Xeon).", "Our DFT code, r²SCAN+rVV10 relaxation, 2 runs (16 atoms): 12 s (100 k-points, 2 steps) and 13 s (25 k-points, 5 steps) on 16 vCPUs (Intel Xeon).", "Our DFT code, r²SCAN+rVV10 single point with band energies (16 atoms, 25 k-points, bands at 35 k-points): 8 s on 16 vCPUs (Intel Xeon).", "Our DFT code, r²SCAN+rVV10 single point with band energies (16 atoms, 25 k-points, bands at 14 k-points): 20 s on 4 vCPUs (Intel Xeon)."]}}